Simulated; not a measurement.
{"material": "amorphous SiO₂/largely crystalline HfO₂ with an oxide layer of 50% Eu and 50% La", "family": "dipole layers between amorphous silica and largely crystalline hafnia", "design": {"dopant": "La", "codopant": "Eu", "share": 50}, "added_cations_1e14_per_cm2": {"Eu": 3.63, "La": 3.63}, "method": "Learned potentials made this structure. NEP89 quenched the two films, and PET-MAD relaxed them, and then, with every mass set to 25 u, melted the middle of the stack at 5000 K, held it at 3200 K for 4.5 ps, cooled it to 1400 K in 9 ps and then to 100 K, and relaxed it. r²SCAN in VASP at 420 eV (PAW, Γ point, dipole correction) then relaxed it for up to 12 steps, towards 0.12 eV/Å. Atoms tagged 0 stayed where the potentials put them, and those tagged 2 moved as one body. A threshold shift is the vacuum step of a blank, which is the same stack with a layer of HfO₂, less this stack's. The learned potential is poor for open 4f shells, so it melted Y in place of Eu, and only the DFT relaxation tells the two apart. There Eu is trivalent, with its 4f electrons held in the core, so their levels are left out of the gap. Our DFT code has no PAW file of Eu, Gd or Yb with 4f in the core, so VASP calculated these cells. The undoped ones are our DFT code's.", "check_against_measurements": "This method missed its check: for six elements, differences between mean shifts were 0.32 V off, where 0.25 was allowed and predicting no change gives 0.44. That supports a large change's direction, and not its size. The other quantities are unchecked. No measured shift was compared for Eu.", "limits": "There is no silicon channel, gate metal or fixed charge, and the layer was put at the interface by hand. The potentials have no explicit long-range electrostatics. PET-MAD's energies favour large dipoles more than r²SCAN's do, so it probably exaggerates differences between layers. The slab's free faces can set its gap. The melt's height is fixed by an assumed volume for each oxide, which the added thickness mostly repeats.", "note": "This is one small glass. Its step scatters from glass to glass by 0.6 to 1.2 V, depending on the layer, so only the mean of many is a prediction. A state's shares are of its weight inside VASP's PAW spheres, and another division would give other shares.", "zero_of_the_shifts": "The blank only adds HfO₂ to HfO₂, which should shift nothing, yet its vacuum step lies 0.26 ± 0.05 V from that of the stack with no layer, for an unknown cause. So the zero of these shifts is unsure by about that much, and those from the blank were mostly more negative than the measured ones.", "threshold_shift_of_all_cells_V": {"mean": -0.536, "standard_error": 0.068, "cells": 127, "mean_from_the_stack_with_no_layer": -0.275}, "r2SCAN": {"vacuum_step_hafnia_less_silica_eV": -0.109, "slab_gap_eV": 4.085, "highest_filled_state_shares": {"O": 0.89, "Si": 0.0, "Hf": 0.08, "Eu": 0.03, "La": 0.0}, "lowest_empty_state_shares": {"O": 0.16, "Si": 0.0, "Hf": 0.52, "Eu": 0.02, "La": 0.3}, "threshold_shift_V": -0.345, "largest_force_left_eV_per_angstrom": 0.365, "dopants": {"Eu": {"effective_coordination_number": 5.05, "oxygen_bond_angstrom": 2.283, "share_of_its_oxygens_on_Si": 0.58, "share_of_its_oxygens_on_Hf": 0.58}, "La": {"effective_coordination_number": 5.15, "oxygen_bond_angstrom": 2.44, "share_of_its_oxygens_on_Si": 0.32, "share_of_its_oxygens_on_Hf": 0.73}}, "Si_O_Si_bridges": 42, "oxygens_on_one_Si": 13, "O_O_bonds": 0}, "structure_from_the_learned_potentials": {"cell_angstrom": [10.5, 10.5, 30.0], "elements": "O O Si Si Si O O O Si O O Si O O Si O Si O Si Si O O O O O Si O Si O O O O Si O Si Si O O Si O O O O Si O O O O O O Si O O Si O O O O O O Si O Si O Si Si O O O Si Si O O O O O O O Hf O O Hf O Hf O Hf Hf O Hf O Hf Hf O O Hf O O O Hf O O O O O O Hf O O Hf O O Hf O O Hf O Hf O Hf O Hf Hf Hf O Hf O Hf O O O Hf O O O O O O O O O Hf O O Hf O Eu La La Eu O O O O O O La O O Eu La Eu O O O", "tags": "11100011100110011011101000011110000000100010011110101111001111101011100022111121112122111221121122212221122111211111211112212211121212112211111211111111111111111111", "positions_angstrom": [[5.044, 9.56, 12.875], [9.324, 0.938, 10.794], [2.087, 6.869, 11.464], [5.177, 0.056, 7.143], [10.236, 8.836, 7.528], [8.065, 0.122, 8.842], [5.557, 1.233, 13.82], [1.322, 10.29, 10.859], [9.506, 5.557, 16.24], [1.141, 4.42, 7.922], [4.697, 5.555, 5.962], [8.862, 2.156, 11.792], [10.182, 10.062, 13.04], [2.021, 5.082, 5.557], [1.091, 3.98, 6.356], [3.478, 7.722, 11.426], [4.877, 7.988, 12.298], [6.965, 6.523, 7.105], [9.038, 10.03, 9.981], [4.868, 4.096, 9.644], [1.478, 6.298, 10.0], [5.476, 10.496, 8.706], [7.954, 6.917, 9.419], [4.266, 1.364, 6.743], [8.49, 2.088, 7.113], [3.159, 6.142, 6.088], [2.283, 10.496, 5.772], [5.176, 0.89, 10.033], [8.124, 3.488, 11.143], [1.559, 2.34, 10.298], [5.679, 4.707, 10.925], [9.384, 10.019, 6.732], [2.674, 8.983, 6.286], [4.204, 9.258, 6.863], [2.622, 1.268, 6.756], [8.585, 3.684, 6.769], [8.774, 4.814, 7.949], [2.877, 6.382, 7.675], [2.145, 0.913, 9.962], [6.706, 0.15, 6.536], [2.934, 7.616, 5.404], [1.292, 8.655, 7.117], [0.896, 7.883, 11.982], [8.154, 0.487, 7.264], [1.854, 2.555, 6.177], [8.429, 8.877, 10.986], [3.272, 4.549, 9.584], [0.386, 6.301, 15.699], [5.115, 2.486, 9.687], [9.471, 7.399, 7.336], [6.512, 0.257, 12.848], [7.084, 4.106, 6.178], [6.662, 4.223, 13.291], [9.124, 10.111, 14.349], [6.218, 0.501, 11.205], [6.052, 7.864, 11.172], [10.009, 3.853, 5.923], [5.543, 4.683, 8.326], [2.205, 9.591, 13.32], [7.84, 6.108, 11.795], [7.587, 7.452, 10.886], [4.929, 6.97, 13.536], [0.988, 9.503, 12.237], [2.164, 1.002, 8.315], [7.095, 4.624, 11.801], [2.068, 5.464, 8.738], [7.759, 1.534, 12.81], [3.65, 0.604, 10.576], [7.577, 9.789, 13.754], [8.352, 6.4, 7.968], [6.032, 5.204, 6.852], [10.206, 9.215, 9.109], [9.354, 3.321, 22.952], [1.848, 10.182, 22.333], [10.022, 1.688, 21.126], [7.236, 9.153, 17.558], [8.165, 6.448, 16.196], [0.881, 1.616, 16.877], [3.291, 8.582, 22.781], [7.315, 3.892, 18.083], [7.695, 4.421, 21.004], [5.832, 0.027, 18.154], [9.933, 8.666, 24.596], [5.926, 3.745, 21.689], [1.879, 1.587, 24.258], [3.06, 1.546, 22.595], [5.462, 3.127, 17.61], [4.936, 5.687, 21.546], [3.827, 5.159, 19.455], [4.108, 3.364, 22.747], [8.665, 1.403, 22.747], [0.584, 0.025, 20.568], [0.129, 8.444, 20.162], [6.789, 4.738, 23.492], [6.09, 10.418, 21.522], [2.128, 1.755, 20.785], [9.745, 7.016, 22.71], [7.191, 7.729, 24.523], [5.916, 6.602, 23.571], [10.017, 5.642, 17.844], [9.859, 10.157, 22.456], [1.484, 3.538, 22.458], [1.96, 8.634, 24.412], [6.697, 1.96, 22.157], [7.607, 6.767, 19.114], [0.605, 6.908, 24.171], [1.702, 6.797, 22.473], [6.56, 0.905, 19.768], [6.253, 7.541, 20.505], [2.379, 5.052, 20.851], [1.871, 5.013, 24.481], [3.595, 0.594, 13.65], [1.989, 4.02, 18.702], [1.727, 9.018, 17.176], [8.578, 4.9, 19.233], [9.954, 0.036, 18.847], [8.698, 5.225, 22.712], [9.391, 3.985, 15.709], [0.925, 3.391, 20.373], [3.05, 0.34, 15.447], [1.068, 6.797, 20.561], [3.002, 5.158, 22.772], [0.491, 3.37, 24.152], [4.476, 9.144, 17.38], [8.361, 8.525, 23.118], [9.875, 1.405, 24.44], [3.269, 8.483, 18.877], [10.19, 5.264, 20.772], [9.841, 3.289, 19.097], [7.358, 10.319, 23.116], [2.424, 0.517, 17.357], [9.895, 5.196, 24.493], [4.228, 1.459, 17.856], [5.375, 8.373, 22.334], [7.394, 6.813, 22.116], [4.86, 6.894, 19.022], [3.921, 6.749, 23.833], [4.286, 0.006, 23.019], [7.534, 9.048, 20.977], [4.086, 4.776, 17.493], [1.93, 5.272, 16.981], [2.902, 8.038, 20.864], [3.023, 6.604, 15.835], [0.667, 10.255, 24.046], [6.707, 1.526, 16.924], [0.564, 2.507, 14.925], [9.473, 8.472, 17.947], [4.084, 4.974, 14.328], [7.206, 2.666, 14.744], [2.26, 5.584, 12.436], [10.122, 2.756, 12.673], [5.524, 3.674, 15.685], [2.303, 10.225, 19.289], [9.797, 9.08, 15.417], [2.514, 2.255, 13.279], [8.994, 1.743, 17.738], [9.13, 1.117, 15.066], [5.115, 9.309, 19.905], [1.492, 3.578, 11.875], [6.121, 7.244, 16.93], [1.551, 8.195, 15.237], [2.041, 4.01, 15.478], [2.155, 6.695, 18.751], [5.084, 3.63, 19.786]]}, "structure_after_r2SCAN": {"cell_angstrom": [10.5, 10.5, 30.0], "elements": "O O Si Si Si O O O Si O O Si O O Si O Si O Si Si O O O O O Si O Si O O O O Si O Si Si O O Si O O O O Si O O O O O O Si O O Si O O O O O O Si O Si O Si Si O O O Si Si O O O O O O O Hf O O Hf O Hf O Hf Hf O Hf O Hf Hf O O Hf O O O Hf O O O O O O Hf O O Hf O O Hf O O Hf O Hf O Hf O Hf Hf Hf O Hf O Hf O O O Hf O O O O O O O O O Hf O O Hf O Eu La La Eu O O O O O O La O O Eu La Eu O O O", "tags": "11100011100110011011101000011110000000100010011110101111001111101011100022111121112122111221121122212221122111211111211112212211121212112211111211111111111111111111", "positions_angstrom": [[4.998, 9.565, 12.799], [9.276, 0.908, 10.8], [2.061, 6.948, 11.412], [5.177, 0.056, 7.143], [10.236, 8.836, 7.528], [8.065, 0.122, 8.842], [5.476, 1.193, 13.772], [1.254, 10.387, 10.815], [9.244, 5.463, 15.96], [1.141, 4.42, 7.922], [4.697, 5.555, 5.962], [8.773, 2.119, 11.773], [10.21, 10.103, 13.072], [2.021, 5.082, 5.557], [1.091, 3.98, 6.356], [3.48, 7.737, 11.39], [4.864, 7.989, 12.294], [6.965, 6.523, 7.105], [9.022, 10.01, 9.979], [4.846, 4.104, 9.634], [1.466, 6.346, 9.961], [5.476, 10.496, 8.706], [7.938, 6.918, 9.407], [4.266, 1.364, 6.743], [8.49, 2.088, 7.113], [3.159, 6.142, 6.088], [2.283, 10.496, 5.772], [5.127, 0.907, 10.011], [8.074, 3.464, 11.102], [1.492, 2.431, 10.233], [5.649, 4.72, 10.906], [9.384, 10.019, 6.732], [2.674, 8.983, 6.286], [4.204, 9.258, 6.863], [2.622, 1.268, 6.756], [8.585, 3.684, 6.769], [8.774, 4.814, 7.949], [2.877, 6.382, 7.675], [2.101, 1.007, 9.95], [6.706, 0.15, 6.536], [2.934, 7.616, 5.404], [1.292, 8.655, 7.117], [0.863, 7.97, 11.916], [8.154, 0.487, 7.264], [1.854, 2.555, 6.177], [8.433, 8.848, 10.977], [3.26, 4.575, 9.582], [0.163, 6.141, 15.432], [5.073, 2.495, 9.641], [9.471, 7.399, 7.336], [6.428, 0.237, 12.792], [7.084, 4.106, 6.178], [6.602, 4.248, 13.246], [8.999, 10.0, 14.274], [6.174, 0.503, 11.154], [6.051, 7.816, 11.183], [10.009, 3.853, 5.923], [5.543, 4.683, 8.326], [2.256, 9.642, 13.194], [7.867, 6.072, 11.757], [7.586, 7.431, 10.885], [4.935, 7.016, 13.576], [0.984, 9.591, 12.19], [2.164, 1.002, 8.315], [7.068, 4.618, 11.772], [2.068, 5.464, 8.738], [7.665, 1.52, 12.783], [3.599, 0.646, 10.564], [7.514, 9.709, 13.564], [8.352, 6.4, 7.968], [6.032, 5.204, 6.852], [10.206, 9.215, 9.109], [9.052, 3.207, 22.53], [1.547, 10.067, 21.912], [9.652, 1.542, 20.616], [6.911, 9.02, 17.082], [7.866, 6.294, 15.802], [0.632, 1.564, 16.979], [2.989, 8.468, 22.36], [7.017, 3.785, 17.758], [7.388, 4.287, 20.619], [5.575, -0.117, 17.783], [9.631, 8.551, 24.175], [5.637, 3.629, 21.337], [1.577, 1.472, 23.837], [2.758, 1.431, 22.174], [5.174, 2.996, 17.365], [4.644, 5.578, 21.125], [3.574, 5.084, 19.098], [3.806, 3.249, 22.326], [8.364, 1.288, 22.326], [0.276, -0.143, 20.193], [-0.129, 8.302, 19.872], [6.488, 4.624, 23.071], [5.816, 10.291, 21.119], [1.81, 1.649, 20.372], [9.443, 6.901, 22.289], [6.89, 7.614, 24.102], [5.614, 6.488, 23.15], [9.666, 5.682, 17.577], [9.558, 10.042, 22.035], [1.182, 3.423, 22.037], [1.658, 8.519, 23.99], [6.388, 1.836, 21.738], [7.357, 6.671, 18.823], [0.304, 6.794, 23.75], [1.401, 6.683, 22.052], [6.467, 0.716, 19.366], [5.952, 7.423, 20.102], [2.088, 4.933, 20.443], [1.57, 4.898, 24.06], [3.537, 0.718, 13.494], [1.722, 3.937, 18.32], [1.624, 8.986, 16.776], [8.272, 4.816, 18.889], [9.672, -0.247, 18.501], [8.397, 5.111, 22.291], [9.196, 3.877, 15.53], [0.649, 3.288, 19.958], [2.565, 0.851, 15.161], [0.784, 6.645, 20.145], [2.701, 5.044, 22.351], [0.189, 3.256, 23.731], [4.202, 9.088, 16.954], [8.06, 8.41, 22.697], [9.573, 1.291, 24.018], [3.019, 8.35, 18.476], [9.891, 5.145, 20.43], [9.582, 3.289, 18.701], [7.057, 10.204, 22.694], [2.186, 0.444, 17.167], [9.594, 5.082, 24.071], [3.992, 1.318, 17.633], [5.074, 8.259, 21.913], [7.083, 6.691, 21.713], [4.597, 6.802, 18.586], [3.619, 6.634, 23.412], [3.985, -0.108, 22.598], [7.245, 8.91, 20.599], [3.831, 4.638, 17.166], [1.726, 5.154, 16.639], [2.663, 7.861, 20.457], [2.857, 6.484, 15.569], [0.365, 10.141, 23.624], [6.434, 1.419, 16.674], [0.507, 2.2, 14.882], [9.061, 8.234, 17.662], [3.974, 4.816, 14.105], [7.188, 2.699, 14.747], [2.175, 5.712, 12.43], [10.027, 2.668, 12.67], [5.266, 3.528, 15.448], [2.026, 10.041, 19.001], [9.564, 8.848, 15.237], [2.737, 2.415, 12.907], [8.607, 1.536, 17.786], [8.973, 0.938, 15.071], [4.849, 9.214, 19.486], [1.307, 3.702, 11.861], [5.727, 7.204, 16.298], [1.31, 8.016, 14.896], [1.847, 3.938, 15.099], [1.901, 6.586, 18.343], [4.788, 3.516, 19.441]]}, "run_times": ["melt and quench of 2 cells with the learned potential PET-MAD, 64 runs (164 atoms): 2,066 to 4,894 s each on 4 vCPUs (AMD EPYC, Intel Xeon).", "r²SCAN relaxation in VASP, 127 runs (164 atoms): 2,316 to 6,812 s each on 16 vCPUs (AMD EPYC, Intel Xeon).", "HSE06 single point in VASP, 4 runs (164 atoms): 1,960 to 2,099 s each on 16 vCPUs (AMD EPYC)."]}